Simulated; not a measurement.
{"formula": "GaPSe4", "space_group": "P222", "property": "spin–orbit splittings at the band edges", "method": {"name": "r²SCAN with spin–orbit coupling", "program": "dft", "known_error": "In our tests on 11 semiconductors with no atom heavier than tellurium, r²SCAN's split-off energies were typically 5% under the measured ones (in Carrier and Wei, arXiv:cond-mat/0403409), while its gaps are usually too narrow, and its spin splittings have had only one test against measurement (Sakano et al., arXiv:1205.3005)."}, "notes": ["The bands, and so the gap, were made self-consistent with spin–orbit coupling, with no atom moved.", "Coordinates of k are in the reciprocal axes of the conventional cell.", "The remaining notes are on the crystal's structure and ground state.", "The gap in r²SCAN+rVV10 is typically 20 to 30% too narrow, by our tests."], "values": {"r²SCAN_gap_without_the_coupling_eV": 1.87, "r²SCAN_gap_with_the_coupling_eV": 1.87, "valence_top_at": "zone-boundary point k = (0, 0.5, 0)", "conduction_bottom_at": "Γ", "valence_spin_splitting_meV": 0, "valence_spin_splitting_coefficient_α_eV_Å": 0.06, "conduction_spin_splitting_meV": 0, "conduction_spin_splitting_coefficient_α_eV_Å": 0.06}, "structure": {"cell": {"a": 6.074, "b": 6.089, "c": 9.105}, "sites": [["Ga", "1a", 0, 0, 0], ["Ga", "1g", 0, 0.5, 0.5], ["P", "1b", 0.5, 0, 0], ["P", "1d", 0, 0, 0.5], ["Se", "4u", 0.2124, 0.2295, 0.3708], ["Se", "4u", 0.2723, 0.2181, 0.875]], "relaxed_in": "r²SCAN+rVV10", "starting_structure": "a calculated one from the Open Quantum Materials Database"}, "ground_state": {"method": "r²SCAN+rVV10", "program": "dft", "energy_above_hull_meV_per_atom": 45, "magnetic_order": "none"}, "notes_on_the_results": {"notes": ["Without the coupling, neither edge is a threefold level that lies clear of the other bands, so no split-off energy is given.", "Spins at the valence edge: the band's two branches lie within 1 meV of each other. Near the zone-boundary point k = (0, 0.5, 0) they part by 2αk, with a linear coefficient α of 0.06 eV Å along [1 0 0], under 0.05 along [0 1 0], and next to nothing at right angles to both. The spins keep mostly to one axis, along [1 0 0]. Their component along it makes up 90% of their squared length, with each direction of k weighted by its splitting squared. Rashba's pattern makes up 0% of the spins' squared length, with the same weights.", "Spins at the conduction edge: the band's two branches lie within 1 meV of each other. Near Γ they part by 2αk, with a linear coefficient α of 0.06 eV Å along [0 1 0], under 0.05 along [1 0 0], and next to nothing at right angles to both. The spins point towards the point or away from it, in a radial pattern, one way where k lies along [1 0 0] and the other way where it lies across that. Their component along any one axis makes up at most 80% of their squared length, with each direction of k weighted by its splitting squared. Rashba's pattern makes up 0% of the spins' squared length, with the same weights.", "The remaining notes are on the crystal's structure and ground state.", "The crystal lies 45 meV per atom above another structure of this formula, one built by analogy with a form of GaPS₄, in space group P2_1/c."]}, "run_times": {"this_property": ["r²SCAN single point, 2 runs (12 atoms): 13 s (36 k-points) and 24 s (120 k-points) on 4 vCPUs.", "r²SCAN single point with band energies (12 atoms, 36 k-points, bands at 66 k-points): 15 s on 16 vCPUs (AMD EPYC).", "r²SCAN single point with band energies (12 atoms, 36 k-points, bands at 26 k-points): 28 s on 4 vCPUs (AMD EPYC).", "r²SCAN+SOC single point with band energies (12 atoms, 36 k-points, with a search for the band edges over many further k-points): 66 s on 16 vCPUs (AMD EPYC).", "Together these used 26 vCPU-minutes."]}}